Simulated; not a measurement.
{"formula": "VNi4Al3", "space_group": "P4/mmm", "property": "Bader charges", "method": {"name": "r²SCAN, with Bader's analysis of the density", "program": "our DFT code", "known_error": "In our tests on over 100 crystals, our DFT code's and VASP's mean charges of an element differed by 0.01 e in the median, and by about 0.3 e at most, in perchlorates, where our DFT code's match a calculation with all the electrons."}, "notes": ["Sites are numbered by element in the order of the structure's list, and are given only where an element's atoms differ by 0.05 e or more.", "A Bader charge is not an oxidation state: in a salt it's usually smaller, and in an alloy it also counts how the atoms share the space.", "Our own script averages the atoms' charges, and gives any maximum of the density on a bond between two like atoms of a non-metal or metalloid to those atoms.", "Electrons between the atoms, as in an electride, count as an atom's unless the density has a maximum there."], "caution": "The crystal's structure or ground state is in some doubt; see the notes after the results.", "structure": {"cell": {"a": 4.101, "c": 5.644}, "sites": [["V", "1a", 0, 0, 0], ["Ni", "4i", 0, 0.5, 0.2409], ["Al", "1b", 0, 0, 0.5], ["Al", "1c", 0.5, 0.5, 0], ["Al", "1d", 0.5, 0.5, 0.5]], "relaxed_in": "r²SCAN", "starting_structure": "a calculated one from the Alexandria database"}, "values": {"mean_charges_e": {"V": 1.08, "Ni": -1.6, "Al": 1.77}, "charges_of_unlike_sites_e": {"Al1": 1.63, "Al2": 1.91, "Al3": 1.76}, "mean_basin_volumes_Å3": {"V": 9.5, "Ni": 16.6, "Al": 6.3}}, "ground_state": {"method": "r²SCAN", "program": "our DFT code", "energy_above_hull_meV_per_atom": 30, "magnetic_order": "antiferromagnetic", "kind_of_order_is_decided_in_this_method": false}, "notes_on_the_results": {"notes": ["The remaining notes are on the crystal's structure and ground state.", "The magnetic order is undecided, since the lowest states are too close to rank with confidence. Only some starts reach its moments, and DFT often gives such a metal moments that the real one lacks, so this one's may not be real."]}, "run_times": {"this_property": ["Our DFT code, r²SCAN single point with Bader charges (16 atoms, 432 k-points, spin-polarised): 52 s on 16 vCPUs (AMD EPYC)."]}}